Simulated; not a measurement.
{"formula": "Li5OsO6", "space_group": "C2/m", "property": "effective masses", "method": {"name": "r²SCAN without spin–orbit coupling or phonons, as the bare bands' conductivity masses, averaged over each edge's carriers at 300 K", "program": "The DFT code and BoltzTraP2 26.3.1"}, "notes": ["A carrier's mass is the harmonic mean over directions.", "The distance to the next band is the least at one k-point, among the states within 0.1 eV of the edge.", "Spin–orbit coupling on its heavy atoms can change the masses markedly.", "The moments are held in their order, which a real crystal may have lost at 300 K. Another order, even of nearly the same energy, can halve or double a heavy mass.", "The remaining notes are on the crystal's structure and ground state.", "The magnetic orders were compared without spin–orbit coupling, which is strong on Os, and can change which is lowest.", "r²SCAN can choose the wrong magnetic order, or give one to a crystal that really has none."], "caution": "Some of these results are doubtful; see the notes after them.", "values": {"electron_mass_mₑ": 3.5, "electron_masses_by_direction_mₑ": {"at 3° from [10−1]": 1.9, "at 3° from [101]": 5.1, "along b": 7.7}, "electron_density_of_states_mass_mₑ": 7.6, "effective_density_of_conduction_states_at_300_K_per_cm3": 5.3e+20, "distance_to_the_next_conduction_band_of_its_spin_eV": 0.05, "hole_mass_mₑ": 4.8, "hole_masses_by_direction_mₑ": {"along b": 3.0, "at 7° from a": 4.1, "at 7° from the normal to the ab plane": 20}, "hole_density_of_states_mass_mₑ": 8.5, "effective_density_of_valence_states_at_300_K_per_cm3": 6.3e+20, "distance_to_the_next_valence_band_of_its_spin_eV": 1.34}, "structure": {"cell": {"a": 5.012, "b": 8.714, "c": 4.972, "beta": 109.59}, "sites": [["Li", "2a", 0, 0, 0], ["Li", "4g", 0, 0.3164, 0], ["Li", "4h", 0, 0.1706, 0.5], ["Os", "2d", 0, 0.5, 0.5], ["O", "4i", 0.2734, 0, 0.7253], ["O", "8j", 0.2329, 0.3452, 0.7372]], "relaxed_in": "r²SCAN", "starting_structure": "a calculated one from the Materials Project"}, "ground_state": {"method": "r²SCAN", "program": "dft", "energy_above_hull_meV_per_atom": 0, "magnetic_order": "antiferromagnetic"}, "notes_on_the_results": {"notes": ["The gap of these bands, 0.19 eV, is well under HSE06's, 1.37, but HSE06 can overstate the gaps of such compounds, so either may be the nearer.", "The real crystal may be a metal, without these band edges.", "The magnetic cell is twice as large as the crystal's primitive cell. That folds the bands, so the next band can be the same one, brought from another wavevector.", "The remaining notes are on the crystal's structure and ground state.", "Without a U, the gap in r²SCAN of a compound with moments on an open d shell can be several times too narrow."], "on_the_method": {"known_error": "We have no test on magnets or on bands as narrow as its electrons' and holes', whose masses depend strongly on the functional, and whose real carriers often hop as small polarons."}}, "run_times": {"this_property": ["r²SCAN single point with band energies, 6 runs (24 atoms, 500 k-points, spin-polarised): from 29 s (bands at 2 k-points) to 48 s (bands at 320 k-points) on 16 vCPUs (AMD EPYC), summing to 4.0 min.", "BoltzTraP2, band interpolation and Boltzmann transport (24 atoms, 8 bands, 361 irreducible k-points): 12 s on 4 vCPUs (AMD EPYC).", "Together these used 64 vCPU-minutes."]}}